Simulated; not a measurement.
{"formula": "Li4FeP6O18", "space_group": "P1", "property": "magnetic ground state among collinear orders", "method": {"name": "r²SCAN+U (U = 2.5 eV on Fe)", "program": "dft", "known_error": "On oxides and halides with a U in our tests, it told rightly whether a magnet has a net moment or is an antiferromagnet in 158 of 184, missed measured ordered moments by 0.3 μB on average, and gave an order to 10 of 11 that really have none. Its competing phases and elements may have used any of our builds. Put on one zero, their energies agreed within 0.13 meV per atom in nine of ten, but about one magnetic run in fifty ended in another state."}, "notes": ["The moments are spins alone, and a site's is that within a sphere whose radius is about 0.4 of its atom's shortest bond.", "In our tests on oxides, the gap in r²SCAN with a U missed measured ones by 0.5 eV on average, and was about as often too wide as too narrow."], "caution": "Some of these results are doubtful; see the notes after them.", "values": {"magnetic_order": "ferromagnetic", "kind_of_order_is_decided_in_this_method": false, "net_moment_μB_per_formula_unit": 4.0, "magnetisation_T": 0.13, "site_moments_μB": {"Fe": 3.41}}, "structure": {"cell": {"a": 7.235, "b": 7.448, "c": 8.367, "alpha": 105.02, "beta": 104.68, "gamma": 112.88}, "sites": [["Li", "1a", 0, 0, 0], ["Li", "1a", 0.0727, 0.5059, 0.5054], ["Li", "1a", 0.2333, 0.9178, 0.7562], ["Li", "1a", 0.8234, 0.5431, 0.7144], ["Fe", "1a", 0.405, 0.3849, 0.0426], ["P", "1a", 0.2938, 0.7718, 0.0702], ["P", "1a", 0.4572, 0.1831, 0.3349], ["P", "1a", 0.5878, 0.8019, 0.6531], ["P", "1a", 0.6625, 0.1283, 0.0911], ["P", "1a", 0.7944, 0.7358, 0.4152], ["P", "1a", 0.9531, 0.1536, 0.6682], ["O", "1a", -0.0014, 0.3606, 0.6578], ["O", "1a", 0.1219, 0.7824, 0.935], ["O", "1a", 0.1182, 0.1389, 0.8088], ["O", "1a", 0.2588, 0.5626, 0.0719], ["O", "1a", 0.3061, 0.2192, 0.2029], ["O", "1a", 0.3509, 0.9274, 0.2714], ["O", "1a", 0.3616, 0.7539, 0.632], ["O", "1a", 0.521, 0.8804, 0.0492], ["O", "1a", 0.5229, 0.1788, 0.9616], ["O", "1a", 0.5295, 0.291, 0.5304], ["O", "1a", 0.5798, 0.6869, 0.4577], ["O", "1a", 0.675, 0.2371, 0.29], ["O", "1a", 0.7214, 0.63, 0.2175], ["O", "1a", 0.7214, 0.7588, 0.7893], ["O", "1a", 0.7228, 0.0487, 0.6839], ["O", "1a", 0.8834, 0.1753, 0.1037], ["O", "1a", 0.9058, 0.9893, 0.4739], ["O", "1a", 0.9426, 0.6899, 0.5393]], "relaxed_in": "r²SCAN+U (U = 2.5 eV on Fe)", "starting_structure": "a calculated one from the Alexandria database"}, "ground_state": {"method": "r²SCAN+U", "program": "dft", "energy_above_hull_meV_per_atom": 52}, "notes_on_the_results": {"notes": ["Started from a learned potential's guess instead, DFT relaxes the crystal into another form, with space group P1 and 12.32 Å³ per atom, which is 11 meV per atom lower, and which the energy above the hull doesn't count. That form is ferromagnetic, with moments of up to 3.45 μB within atomic spheres.", "The magnetic order is undecided, since the lowest states are too close to rank with confidence. One of them has opposed spins and no net moment, and the values are for another. The spins lie 7.2 Å or more apart and hardly couple, so they would be paramagnetic at all but the lowest temperatures.", "This is the lowest state found from nine collinear starts. With the full k-points, and relaxed only where that promised a gain, the best other state, in which the share of Fe–Fe pairs that are opposed is none at 7.23 Å, all at 7.45 Å and none at 8.37 Å, lies within 0.1 meV per Fe of it.", "The electrons with a U may settle in several states, and this is the lowest that a search found in this cell."]}}